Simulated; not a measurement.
{"material": "amorphous Si₈₁Al₁₂Y₇ oxynitride with 66% N", "nominal_atomic_percent": {"Al": 4.93, "N": 38.87, "O": 20.02, "Si": 33.3, "Y": 2.88}, "how_its_cells_were_made": "The learned potential PET-MAD-S 1.6 cooled 6 melts of about 101 atoms (starting temperature 3700 to 4100 K) at 82 to 90 K/ps, with its pressure corrected to DFT's, to 45% of their starting temperature, and then to 300 K in a few ps. VASP, in r²SCAN+rVV10 without spin, then relaxed each glass's atoms and volume at 0 K. Springs kept the hot anions from pairing. So fast a quench leaves more disorder than a real glass has, and the composition may really crystallise or unmix.", "cell": "Number 6 of 6. One cell's values scatter about the glass's.", "atoms_in_the_cell": {"Al": 5, "N": 38, "O": 21, "Si": 33, "Y": 3}, "structure": {"method": "A learned potential's quench, last relaxed in r²SCAN+rVV10 by our DFT code.", "cubic_cell_side_angstrom": 10.608, "positions_angstrom": {"Al": [[7.05, 7.48, 8.02], [6.38, 8.82, 3.17], [10.43, 4.41, 9.9], [7.91, 9.93, 7.03], [3.71, 1.27, 1.85]], "N": [[5.45, 7.78, 7.03], [0.48, 9.59, 1.71], [6.9, 5.64, 8.55], [5.27, 5.18, 2.33], [1.2, 10.12, 6.73], [7.75, 3.28, 6.9], [5.3, 2.21, 1.69], [8.47, 0.09, 0.64], [2.72, 2.3, 6.18], [4.78, 4.58, 10.6], [2.88, 1.03, 0.15], [0.23, 1.61, 7.64], [9.25, 3.61, 8.8], [9.07, 10.33, 8.39], [7.12, 8.72, 9.45], [9.78, 5.19, 0.84], [3.52, 7.12, 1.71], [5.78, 8.67, 1.4], [0.14, 3.31, 3.31], [6.29, 5.22, 5.18], [6.17, 10.53, 6.8], [2.73, 7.11, 8.29], [8.18, 8.17, 6.76], [8.16, 8.68, 3.49], [10.45, 7.17, 2.75], [5.59, 7.35, 4.04], [3.07, 3.96, 4.03], [5.95, 10.54, 3.89], [3.99, 9.58, 8.43], [7.89, 5.95, 2.84], [5.56, 2.39, 5.26], [7.96, 3.08, 4.12], [10.44, 9.39, 4.53], [0.38, 7.51, 6.73], [1.12, 9.82, 9.48], [3.61, 9.95, 2.5], [4.99, 7.0, 9.95], [4.36, 4.78, 7.93]], "O": [[2.62, 1.08, 8.28], [0.45, 5.8, 9.07], [1.62, 5.2, 2.16], [1.85, 8.21, 4.31], [9.27, 0.6, 3.03], [3.28, 8.97, 10.58], [3.83, 6.36, 5.74], [9.1, 5.71, 7.29], [8.16, 0.29, 5.37], [10.15, 3.33, 5.93], [9.26, 6.49, 4.93], [0.11, 1.53, 0.89], [7.29, 3.91, 1.09], [3.95, 9.74, 5.52], [1.3, 3.35, 10.11], [3.56, 1.31, 3.87], [1.89, 5.2, 7.03], [1.12, 7.27, 0.49], [7.32, 6.52, 0.44], [9.61, 8.48, 10.29], [2.3, 2.61, 1.9]], "Si": [[1.16, 6.5, 7.87], [5.59, 3.78, 1.29], [9.6, 3.31, 4.41], [9.91, 0.24, 1.5], [1.58, 2.06, 0.5], [4.52, 6.03, 0.96], [3.39, 5.91, 7.23], [1.75, 1.14, 6.83], [0.53, 8.75, 0.14], [8.94, 10.02, 4.16], [3.75, 2.64, 4.89], [0.6, 8.65, 3.17], [6.35, 0.77, 5.35], [1.71, 3.71, 3.03], [9.52, 2.75, 7.35], [4.21, 10.39, 4.01], [0.93, 8.81, 5.71], [6.88, 3.55, 5.41], [4.04, 8.71, 1.47], [8.51, 9.65, 9.89], [0.41, 6.17, 1.51], [0.12, 10.52, 8.18], [2.79, 10.5, 9.46], [8.1, 4.6, 7.96], [9.33, 7.04, 6.44], [8.15, 5.37, 1.25], [4.86, 9.46, 6.94], [5.48, 6.76, 5.65], [6.45, 7.85, 0.09], [6.33, 5.84, 3.53], [5.36, 5.35, 9.15], [3.78, 8.08, 9.2], [8.92, 7.13, 3.51]], "Y": [[2.71, 3.31, 8.29], [3.14, 6.21, 3.67], [7.38, 1.7, 2.14]]}}, "density": {"method": "The volume that VASP's r²SCAN+rVV10 gave after the learned potential's quench.", "known_error": "It was 4% from the measured density (root mean square) in 45 oxide glasses and dense films.", "g_per_cm3": 3.06}, "thermal_conductivity": {"method": "Calculated by the harmonic theory of Allen and Feldman, in r²SCAN+rVV10 without spin, by our plane-wave PAW DFT code. That relaxed the cell's atoms again at its volume, to 0.003 eV/Å, and found its force constants by perturbation theory, at 500 eV and Γ. They were interpolated to 4×4×4 wavevectors, with the long-ranged forces of the Born charges. A mode's diffusivity sums its couplings to the others by the heat flux, and we gave that sum's delta function a Gaussian's standard deviation of 1.7 meV, which is four spacings of the lower half of the modes. The modes have Bose–Einstein statistics, and the structure is frozen at every temperature. Anharmonicity, the long free paths of sound waves, any electrons' heat and a film's interfaces are left out.", "known_error": "It usually reads low, and it failed its check on films. For about 55 bulk oxide glasses at room temperature, it gave a median 0.8 of the measured value, and 0.65 to 1.1 for eight in ten. About a quarter of those were measured as diffusivities, which we multiplied by our own heat capacities. For 19 oxide and nitride films the median was 0.8 too, but that range was 0.5 to 1.6, and it predicted the changes between one laboratory's films no better than assuming none. In–Zn and In–Ga–Zn oxides read 0.45 to 0.75, and no oxide of Hf or Zr could be checked. Other temperatures are nearly unchecked, and the cold values can be much lower still, as Si₃N₄'s was at 100 K.", "cautions": ["Some of these results are doubtful; see the notes after them."], "at_300_k_w_per_m_k": 1.12, "along_x_y_and_z_at_300_k_w_per_m_k": [1.04, 1.02, 1.31], "by_temperature_w_per_m_k": {"100 K": 0.431, "150 K": 0.68, "200 K": 0.872, "250 K": 1.02, "300 K": 1.12, "400 K": 1.27, "500 K": 1.36, "600 K": 1.42}, "notes_on_the_results": {"cautions": ["In this cell, halving or doubling the Gaussian changes the value at 100 K by 10%."]}}, "dielectric_response": {"method": "Perturbation theory in r²SCAN+rVV10 by our DFT code, on a shifted 2×2×2 mesh, with the ions' part from the harmonic modes at Γ. One soft mode can dominate that part in a cell.", "known_error": "These weren't themselves checked against measurements. In 356 oxide cells both constants were a median 2% above those of a method in VASP, whose static constant erred by about 25% against measured oxides. That one was 1.6 to 1.8 times too high for five of nine films with much La or Zr, and only 0.4 to 0.6 of the four highest measured constants, those of Nb₂O₅, SrTa₂O₆, LaLuO₃ and a bismuth borate.", "electronic_dielectric_constant": 3.59, "static_dielectric_constant": 8.29, "mean_born_charges_e": {"Al": 2.77, "N": -2.32, "O": -2.01, "Si": 3.2, "Y": 3.68}}, "run_times": ["r²SCAN+rVV10 relaxation, perturbation theory with a field and Allen–Feldman sums in our DFT code (100 atoms): 361 s on 16 vCPUs (AMD EPYC)."]}